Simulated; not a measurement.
{"formula": "FeGe", "space_group": "P2_13", "property": "relaxed structure and ground state", "method": {"name": "vdW-DF3-opt2", "program": "VASP 6.6.1", "in_general": "The crystal is relaxed with density functional theory in VASP, a plane-wave PAW code, using vdW-DF3-opt2, a nonlocal van der Waals functional, with spin. DFT starts from a learned potential's guess (PET-MAD or PET-OMat) where that lies near the starting structure, and from the starting structure too where the guess goes far. A few collinear magnetic orders are tried wherever a moment survives, and the relaxation keeps the starting symmetry unless such an order lowers it. All this is at 0 K, for perfectly ordered crystals, without zero-point energy, spin–orbit coupling or a Hubbard U. VASP gives the energies, forces and stresses, and our own optimiser moves the atoms and the cell, with the stress corrected for the finite cutoff.", "caveats": ["This functional's exchange is a GGA's, which makes a magnetic insulator's gap far too narrow, or closes it. In our test rev-vdW-DF2 gave NiCl₂ 1.0 eV, where HSE06 gave 4.2."]}, "notes": ["This functional's exchange is a GGA's, which makes a magnetic insulator's gap far too narrow, or closes it. In our test rev-vdW-DF2 gave NiCl₂ 1.0 eV, where HSE06 gave 4.2."], "values": {"volume_Å3_per_atom": 12.4, "density_g_per_cm3": 8.6, "formation_energy_eV_per_atom": -0.109, "band_gap_eV": 0.0, "magnetic_order": "ferromagnetic", "net_spin_moment_μB_per_formula_unit": 1.03, "largest_atomic_spin_moment_μB": 1.12}, "structure": {"cell": {"a": 4.629}, "sites": [["Fe", "4a", 0.1145, 0.1145, 0.1145], ["Ge", "4a", 0.4083, 0.4083, 0.4083]], "relaxed_in": "vdW-DF3-opt2", "starting_structure": "a measured one from the Crystallography Open Database", "before_relaxation": {"space_group": "P2_13", "cell": {"a": 4.689}, "sites": [["Fe", "4a", 0.115, 0.115, 0.115], ["Ge", "4a", 0.408, 0.408, 0.408]]}}, "measured": ["Measured at an unlisted temperature: a = 4.689 Å (Lebech et al., Journal of Physics: Condensed Matter 1, 6105, 1989; COD 1524803). The relaxed volume is 3.8% smaller. In the measured cell, the relaxed fractional coordinates put every atom within 0.01 Å of its measured place."], "notes_on_the_results": {"notes": ["Relaxed FeGe: space group P2_13, 8 atoms in the primitive cell, 12.40 Å³ per atom, 8.60 g/cm³", "Neighbours: Fe has 7 Ge (1 at 2.36, 3 at 2.41 and 3 at 2.60 Å) and 6 Fe at 2.84 Å. Ge has 7 Fe (1 at 2.36, 3 at 2.41 and 3 at 2.60 Å). The shortest Ge–Ge distance is 2.87 Å.", "Formation energy: −0.109 eV per atom, from ferromagnetic bcc Fe (space group Im-3m) and Ge (space group Fd-3m).", "Magnetism: ferromagnetic, with a net moment of 1.03 μB per formula unit (μ₀M = 0.483 T). The moments within atomic spheres, whose radii are about 0.4 of each atom's shortest bond and so grow with it, are Fe 1.12, Ge −0.05 μB.", "This is the lowest state found from 14 collinear starts. On the structure relaxed from parallel spins, rougher runs with fewer k-points give the states these energies in meV per Fe, by the share of Fe–Fe pairs that are opposed: parallel, 0; 1/3 at 2.84 Å, 2/3 at 4.23 Å and 1/3 at 4.44 Å, +27; 1/3 at 2.84 Å, 2/3 at 4.23 Å and 2/3 at 4.44 Å, +30; 2/3 at 2.84 Å, 2/3 at 4.23 Å and 2/3 at 4.44 Å (0.3 μB on Fe), +37. With each relaxed and with the full k-points, the best other state lies 20 meV per Fe higher. The list leaves out further states, from +37 up.", "Band gap (vdW-DF3-opt2): none, so it is a metal. The density of states at the Fermi level, averaged over about 0.1 eV, is 0.80 per eV per atom. Its spin polarisation is 83%, in favour of the minority spin."]}, "run_times": {"this_calculation": ["VASP, vdW-DF3-opt2 single point, 10 runs (8 atoms): from 29 s (250 k-points, light settings) to 3.1 min (250 k-points, spin-polarised, light settings) on 16 vCPUs, summing to 14 min.", "VASP, vdW-DF3-opt2 single point, 10 runs (16 atoms, spin-polarised): from 4.0 min to 29 min (both of those: 128 k-points, light settings) on 32 vCPUs, summing to 95 min.", "The learned potential PET-OMat, finite-difference Hessian to precondition DFT's relaxation, 6 runs: from 7 s to 9 s (both of those: 8 atoms) on 4 vCPUs (Intel Xeon), summing to 49 s.", "VASP, vdW-DF3-opt2 relaxation, 5 runs (8 atoms): from 3.8 min (250 k-points, spin-polarised, 3 steps) to 10 min (250 k-points, spin-polarised, 4 steps) on 16 vCPUs, summing to 38 min.", "VASP, vdW-DF3-opt2 relaxation (16 atoms, 100 k-points, spin-polarised, 5 steps): 22 min on 32 vCPUs (AMD EPYC).", "VASP, vdW-DF3-opt2 single point with band energies (8 atoms, 432 k-points, bands at 69 k-points, spin-polarised): 6.5 min on 16 vCPUs (Intel Xeon).", "Together these used 78 vCPU-hours."]}}